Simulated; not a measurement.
{"formula": "MgAgAuIn", "space_group": "F-43m", "property": "Mössbauer parameters", "of": {"nucleus": "197Au"}, "method": {"name": "r²SCAN", "program": "dft", "known_error": "In our tests on ten salts, and no alloy, its splittings missed the measured ones by 0.4 mm/s on average, and by as much where they were small."}, "notes": ["The parameters are for atoms at rest. They are calculated with harder PAW data than usual. Velocities are for the γ ray of 77.3 keV.", "The line was fitted to shifts from −1.47 to +2.45 mm/s, so one outside that range may be further off.", "The values leave out spin–orbit coupling."], "structure": {"cell": {"a": 6.674}, "sites": [["Mg", "4a", 0, 0, 0], ["Ag", "4c", 0.25, 0.25, 0.25], ["Au", "4d", 0.75, 0.75, 0.75], ["In", "4b", 0.5, 0.5, 0.5]], "relaxed_in": "r²SCAN", "starting_structure": "a calculated one from the Alexandria database"}, "values": {"sites": {"Au": {"isomer_shift_mm_per_s": null, "quadrupole_splitting_mm_per_s": 0}}}, "ground_state": {"method": "r²SCAN", "program": "dft", "energy_above_hull_meV_per_atom": 48, "magnetic_order": "none"}, "notes_on_the_results": {"notes": ["At Au the isomer shift comes out as +3.26 mm/s.", "By Löwdin's projections, Au's d orbitals hold 9.73 electrons. These counts move charge from anions to cations, so they compare only between sites with like neighbours, and to about 0.03 electron.", "The isomer shift is against a source in Pt, from the density at the nucleus by a straight line that is fitted to the measured shifts of 12 sites. It misses those by nearly a fifth of their range, so the shift isn't given as a value."]}, "run_times": {"this_property": ["r²SCAN single point with electric field gradients, 2 runs (4 atoms, 800 eV cutoff): 35 s (17×17×17 k-mesh) and 69 s (24×24×24 k-mesh) on 4 vCPUs.", "r²SCAN single point (4 atoms, 14×14×14 k-mesh): 18 s on 4 vCPUs (Intel Xeon).", "Together these used 8.1 vCPU-minutes."]}}